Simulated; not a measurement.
{"fragment": "TaNBr4", "formula": "TaNBr4", "face": "ε-TaN(10-11)", "about": "Part of a network of reactions for the thermal atomic layer deposition of TaN on itself. The slab was cut from the crystal at rev-vdW-DF2's lattice (a = 5.210, c = 2.913 Å), and is 9.2 Å thick, with its lowest 58% of atoms held and N outermost. In rev-vdW-DF2 it had the lowest surface energy of 12 endings with the film's own formula, of 4 low-index faces that aren't polar, each in its smallest cell. In rev-vdW-DF2's tests of this slab with Cl, CO and an adatom, a finer k-mesh than the energies' moved an energy of adsorption by up to 0.02 eV (0.7%), a wider cell (where the site was the same) by 0.006 eV (0.3%), and more held layers by 0.03 eV (1.1%), where the percentages are of those energies' mean size. Vibrations are taken on a rigid slab, so by the reduced mass the stretch of a bond to one of its N, other than H's, can be a quarter or more too low. The film is taken to be this form of the crystal, though it may grow in another, or be amorphous.", "method": "Plane-wave PAW DFT. rev-vdW-DF2 made the structures and vibrations, from starts that learned potentials proposed, and r²SCAN+rVV10, optB88-vdW and RPBE are single points on those structures. optB88-vdW is close kin to rev-vdW-DF2, so their agreement shows little, and RPBE has no dispersion, so it binds large fragments too weakly. A star marks what is adsorbed. Each fragment is alone in its cell on a clean face, where a film that grows is crowded and rough. Energies are electronic, with no zero-point energy unless they say so. The slab is Ta48N48, with its lowest 56 atoms held, in a cell of 1.12 nm² by 27.5 Å, with a dipole correction. Its k-mesh is 2×2 shifted for structures and 3×3 shifted for energies, which are extrapolated from a Gaussian smearing of 0.2 eV. Each energy had a search for lower electronic states. rev-vdW-DF2's also tested for a magnet, and the other methods have spin only where it found one. Free molecules and solids were relaxed in rev-vdW-DF2 too, in cells and meshes of their own, and each method has one cutoff for them and the slab. Atoms count as bonded within 1.22 times the sum of their covalent radii plus 0.1 Å, and hollows of different stacking aren't told apart. Wavenumbers are with the slab held still, so by the reduced mass the stretch of a bond to one of its atoms is too low, by up to about half where that atom is much the lighter.", "search": "The learned potential PET-MAD relaxed 112 starts, which were made by docking it at random sites. It then tried 96 changes to the lowest. Another learned potential relaxed 144 more starts. DFT relaxed 7 of the proposed structures.", "known_errors": ["Against 9 binding energies of H, O and small molecules on Ru, Rh and Ir, derived from measurements, the mean absolute error was 0.33 eV (29% of the mean size) in rev-vdW-DF2, 0.49 (43%) in r²SCAN+rVV10, 0.33 (29%) in optB88-vdW and 0.29 (25%) in RPBE. In rev-vdW-DF2, all of them were too strong. RPBE's error is mostly that of NH₃ and two alkanes, which it binds too weakly or not at all. In rev-vdW-DF2, 7 differences between them of over 0.2 eV (0.61 on average) were 25% off, and 100% had the right sign. So rev-vdW-DF2 missed our pass mark (0.2 eV and 25%, with differences under 50% off and 85% right in sign). Trends between faces are barely tested. No measured case had a halogen, a precursor or a large ligand, or was on Mo or a compound.", "In all 26 whole reactions that were checked against tabulated enthalpies (of metal halides, carbonyls and RuO₄), all four methods put the way from the gaseous precursor to the film too far uphill, by a mean 1.6 to 1.9 eV a molecule (47% to 57% of the mean size). Their spread doesn't show this error, and how it's shared among the steps is unknown.", "A random 75 early fragments were searched again, about three times as hard and from another seed. In rev-vdW-DF2 that found a state over 0.1 eV lower (3% of a mean formation energy) in 6 of them, by at most 0.8 eV. The larger ones among them had had about 50 to 65 starts on PET-MAD, where later ones have 112."], "first_starts_that_became_something_else_on_PET-MAD": {"TaNBr3* + Br*": 46, "TaNBr2* + 2 Br*": 45, "TaNBr* + 3 Br*": 2}, "formation_energy_eV": {"reaction": "Ta(solid) + 4 HBr(g) + NH3(g) → TaNBr4* + 3.5 H2(g)", "rev-vdW-DF2": -8.76, "r²SCAN+rVV10": -9.38, "optB88-vdW": -9.27, "RPBE": -6.64, "range": "2.74 eV, 32% of their mean size (0.62 eV without RPBE)", "signs": "agree"}, "in_rev-vdW-DF2": {"bonded": "Ta to 1 N and 2 Ta; Br to 1 Ta (×3); N to 2 Ta", "bonds_to_the_slab_Å": {"Ta1–N(s)": [2.06], "Ta1–Ta(s)": [2.89, 2.9], "Br2–Ta(s)": [2.67], "Br3–Ta(s)": [2.64], "Br4–Ta(s)": [2.56], "N6–Ta(s)": [2.09, 2.15]}, "own_bonds_Å": {"Ta1–Br2": 2.7, "Ta1–Br3": 2.94, "Ta1–Br4": 3.23, "Ta1–Br5": 2.51, "Ta1–N6": 1.88}, "bader_charge_e": -1.57, "bader_charges_e": {"Ta1": 1.95, "Br2": -0.5, "Br3": -0.53, "Br4": -0.55, "Br5": -0.55, "N6": -1.39}, "work_function_eV": {"clean": 4.28, "with_it": 5.25}, "d_band_centre_of_the_bonded_atoms_when_clean_eV": 0.88, "largest_move_of_a_slab_atom_Å": 0.16, "wavenumbers_cm-1": "33 38 54 60 67 69 84 93 100 110 140 162 168 177 248 373 460 757", "poses_and_their_eV_above_it_on_the_structures_mesh": [["Ta to 1 N and 2 Ta; Br to 1 Ta (×3); N to 2 Ta", 0.0], ["Ta to 2 Ta; Br to 1 Ta (×2); N to 3 Ta", 1.41], ["Ta to 1 Ta; Br to 1 Ta (×2); N to 2 Ta", 1.41], ["Ta to 1 Ta; Br to 1 Ta; N to 2 Ta", 1.64]], "structure_Å": "Ta1 0.00 0.00 1.64; Br2 -2.46 1.04 2.07; Br3 2.30 -1.81 1.88; Br4 2.63 1.87 1.71; Br5 0.31 -0.03 4.13; N6 -0.95 -1.24 0.59; Ta(s) 1.32 0.30 -0.92; Ta(s) -1.96 0.35 -0.46; N(s) -0.18 1.33 0.08; Ta(s) 3.44 -2.25 -0.46; Ta(s) 3.51 2.91 -0.47; Ta(s) -0.59 -2.31 -1.17"}, "doubts": ["Some of these results are doubtful; see the notes after them."], "notes_on_the_results": {"doubts": ["In DFT 2 of its 7 starts didn't stay whole, and the lowest of those became TaNBr3* + Br*, so this minimum may be a high and short-lived one, whose energy is no guide to how strongly the face binds it."]}, "run_times": ["a search for a fragment's poses with the learned potential PET-MAD (102 atoms): 802 s on 16 vCPUs (AMD EPYC).", "relaxations with a learned potential, and not DFT (102 atoms): 55 s on one shared H100.", "rev-vdW-DF2 relaxation of a slab, 8 runs (96 to 102 atoms): 72 to 836 s each on 16 vCPUs (AMD EPYC, Intel Xeon).", "rev-vdW-DF2 single point on a slab, with a search for lower electronic states, 3 runs (96 to 102 atoms): 88 to 1,846 s each on 16 vCPUs (AMD EPYC, Intel Xeon).", "r²SCAN+rVV10 single point on a slab, with a search for lower electronic states, 2 runs (96 to 102 atoms): 280 to 736 s each on 16 vCPUs (AMD EPYC, Intel Xeon).", "optB88-vdW single point on a slab, with a search for lower electronic states, 2 runs (96 to 102 atoms): 91 to 127 s each on 16 vCPUs (AMD EPYC, Intel Xeon).", "RPBE single point on a slab, with a search for lower electronic states, 2 runs (96 to 102 atoms): 97 to 103 s each on 16 vCPUs (AMD EPYC, Intel Xeon).", "rev-vdW-DF2 force constants of an adsorbate by finite differences in the DFT code (102 atoms): 1,015 s on 16 vCPUs (Intel Xeon)."]}